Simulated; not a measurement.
{"step": "Ti(NH2)Cl3* → TiCl3* + NH2*", "face": "TiN(100)", "about": "Part of a network of reactions for the thermal atomic layer deposition of TiN on itself. The slab was cut from the crystal at rev-vdW-DF2's lattice (a = 4.230 Å), and is 6.4 Å thick, with its lowest 50% of atoms held and N and Ti outermost. In rev-vdW-DF2 it had the lowest surface energy of 6 endings with the film's own formula, of 6 low-index faces that aren't polar, each in its smallest cell. In rev-vdW-DF2's tests of this slab with Cl, CO and an adatom, a finer k-mesh than the energies' moved an energy of adsorption by up to 0.03 eV (1.4%), a wider cell (where the site was the same) by 0.010 eV (0.5%), and more held layers by 0.12 eV (6.2%), where the percentages are of those energies' mean size. Its low work function can bring the program's warning of density in the vacuum, but 7.5 Å more vacuum moved the energies of NH₃, NH₂ and Br by under 0.001 eV (0.1% of their binding). Vibrations are taken on a rigid slab, so by the reduced mass the stretch of a bond to one of its N, other than H's, can be a quarter or more too low.", "method": "Plane-wave PAW DFT in our DFT code. rev-vdW-DF2 made the structures and vibrations, from starts that learned potentials proposed, and r²SCAN+rVV10, optB88-vdW and RPBE are single points on those structures. optB88-vdW is close kin to rev-vdW-DF2, so their agreement shows little, and RPBE has no dispersion, so it binds large fragments too weakly. A star marks what is adsorbed. Each fragment is alone in its cell on a clean face, where a film that grows is crowded and rough. Energies are electronic, with no zero-point energy unless they say so. The slab is Ti48N48, with its lowest 48 atoms held, in a cell of 1.07 nm² by 25 Å, with a dipole correction. Its k-mesh is 2×2 shifted for structures and 3×3 for energies, which are extrapolated from a Gaussian smearing of 0.2 eV. Each energy had a search for lower electronic states. rev-vdW-DF2's also tested for a magnet, and the other methods have spin only where it found one. Wavenumbers are with the slab held still, so by the reduced mass the stretch of a bond to one of its atoms is too low, by up to about half where that atom is much the lighter. Reactants and products are each at their lowest found, and apart, from runs that aren't among those timed here. Atoms count as bonded within 1.22 times the sum of their covalent radii plus 0.1 Å, and hollows of different stacking aren't told apart.", "search": "The learned potential PET-MAD began 18 scans and 40 guesses with the bonds half made, and refined the lowest, which it also tried at 24 other places. Another learned potential climbed from 32 copies of the lowest tops. DFT tried 1 of the lowest paths, and a lower one may exist. Moves between sites and conformers are taken to be faster than the step. One calculator jumped between all these structures, which is the likely cause of any warning on its trajectory's energy.", "known_errors": ["Against 15 barriers of small molecules on Ru, Rh, Ir and NiAl, derived from measurements (three are those of functionals that match molecular beams, one of them RPBE), the mean absolute error was 0.41 eV (46% of the mean size) in rev-vdW-DF2, 0.50 (55%) in r²SCAN+rVV10, 0.35 (39%) in optB88-vdW and 0.16 (18%) in RPBE. On average rev-vdW-DF2 put the 7 from the gas 0.56 eV (77%) too low, the 5 splittings on the surface 0.29 eV (31%) too low and the 3 recombinations 0.28 eV (22%) too high. In rev-vdW-DF2, 29 differences between them of over 0.2 eV (0.87 on average) were 58% off, and 86% had the right sign. So rev-vdW-DF2 missed our pass mark (0.2 eV and 25%, with differences under 50% off and 85% right in sign). RPBE met it. Trends between faces are barely tested. No measured case had a halogen, a precursor or a large ligand, or was on Mo or a silicide.", "In all 26 whole reactions that were checked against tabulated enthalpies (of metal halides, carbonyls and RuO₄), all four methods put the way from the gaseous precursor to the film too far uphill, by a mean 1.6 to 1.9 eV a molecule (47% to 57% of the mean size). Their spread doesn't show this error, and how it's shared among the steps is unknown.", "A random 162 steps were searched again on PET-MAD alone, about three times as hard and from another seed. In rev-vdW-DF2 its top was over 0.1 eV lower (about 14% of a typical barrier) in 24, and that much higher in 11. Only 10 of the lower ones were converged saddles that lead to the products, and those were at most 0.5 eV lower.", "As a test of the program alone, VASP made r²SCAN+rVV10 single points on the same structures for 1099 steps of smaller fragments without spin. Its barriers differed from our DFT code's by a mean 0.004 eV (0.6% of their mean size), and by at most 0.03."], "outcome": "The top is a saddle that was converged on DFT's forces, with a negative curvature along its mode. DFT relaxations from its two sides gave the structures before and after it. Those could stop at 0.05 eV/Å, so either may be a shelf and no true minimum.", "top_above_the_reactants_eV": {"rev-vdW-DF2": 1.78, "r²SCAN+rVV10": 1.89, "optB88-vdW": 1.75, "RPBE": 1.66, "range": "0.23 eV, 13% of their mean size (0.14 eV without RPBE)"}, "reaction_energy_eV": {"rev-vdW-DF2": 1.68, "r²SCAN+rVV10": 1.65, "optB88-vdW": 1.64, "RPBE": 1.4, "range": "0.28 eV, 18% of their mean size (0.04 eV without RPBE)", "signs": "agree"}, "rates": {"about": "By transition-state theory, at kT/h over the highest in free energy of the top and the two sides, with no tunnelling, diffusion or count of equivalent paths. Where two fragments meet, a constant is per site, and is to be multiplied by both coverages. The adsorbate's atoms vibrate harmonically on a rigid slab, with imaginary modes and those under 50 cm⁻¹ raised to that, which understates the entropy of what is loosely bound.", "°C": [200, 300, 400], "forward": {"rev-vdW-DF2_zero_point_change_to_the_top_eV": -0.06, "rev-vdW-DF2_prefactor_over_the_top_at_300_°C_per_s": "3.8e+13", "log10_rate_constant_per_s": {"rev-vdW-DF2": [-4.8, -1.6, 0.8], "r²SCAN+rVV10": [-6.0, -2.5, 0.0], "optB88-vdW": [-4.5, -1.3, 1.0], "RPBE": [-3.5, -0.5, 1.7], "range": [2.5, 2.0, 1.7], "range_without_RPBE": [1.5, 1.2, 1.0]}}, "backward": {"rev-vdW-DF2_zero_point_change_to_the_top_eV": 0.01, "rev-vdW-DF2_prefactor_over_the_top_at_300_°C_per_s": "1.3e+12", "log10_rate_constant_per_s": {"rev-vdW-DF2": [10.9, 11.1, 11.2], "r²SCAN+rVV10": [9.5, 10.0, 10.3], "optB88-vdW": [10.8, 11.0, 11.2], "RPBE": [9.2, 9.7, 10.1], "range": [1.7, 1.4, 1.1], "range_without_RPBE": [1.4, 1.1, 0.9]}}}, "in_rev-vdW-DF2": {"apart": {"Ti(NH2)Cl3*": "Ti to 1 N and 4 Ti; Cl to 1 Ti (×3); N to 1 Ti", "TiCl3*": "Ti to 1 N and 4 Ti; Cl to 1 Ti (×3)", "NH2*": "N to 1 Ti"}, "along_the_path": {"before": {"eV_against_the_top_on_the_structures_mesh": -1.8, "parting_Ti1–N5_Å": 2.06, "bonded": "Ti to 1 N and 4 Ti; Cl to 1 Ti (×3); N to 1 Ti"}, "top": {"eV_against_the_top_on_the_structures_mesh": 0.0, "parting_Ti1–N5_Å": 4.2, "bonded": "Ti to 1 N and 4 Ti; Cl to 1 Ti (×3); N to 1 Ti"}, "after": {"eV_against_the_top_on_the_structures_mesh": -0.17, "parting_Ti1–N5_Å": 5.02, "bonded": "Ti to 1 N and 4 Ti; Cl to 1 Ti (×3); N to 1 Ti"}}, "at_the_top": {"bonds_to_the_slab_Å": {"Ti1–N(s)": [1.94], "Ti1–Ti(s)": [2.8, 3.0, 3.02, 3.27], "Cl2–Ti(s)": [2.62], "Cl3–Ti(s)": [2.56], "Cl4–Ti(s)": [2.62], "N5–Ti(s)": [2.02]}, "own_bonds_Å": {"Ti1–Cl2": 2.33, "Ti1–Cl3": 2.32, "Ti1–Cl4": 2.32, "N5–H6": 1.02, "N5–H7": 1.02}, "bader_charge_e": -0.92, "bader_charges_e": {"Ti1": 1.59, "Cl2": -0.67, "Cl3": -0.64, "Cl4": -0.67, "N5": -1.2, "H6": 0.33, "H7": 0.35}, "work_function_eV": {"clean": 3.17, "with_it": 3.97}, "d_band_centre_of_the_bonded_atoms_when_clean_eV": 0.79, "largest_move_of_a_slab_atom_Å": 0.25, "wavenumbers_cm-1": "77i 71 79 82 102 122 149 154 167 177 250 336 344 378 422 427 469 581 1482 3377 3480", "structure_Å": "Ti1 0.00 0.00 2.00; Cl2 -0.88 2.09 2.56; Cl3 2.22 0.43 2.52; Cl4 -0.08 -2.25 2.57; N5 -4.14 0.73 1.96; H6 -4.60 0.07 2.59; H7 -3.55 1.36 2.51; Ti(s) 1.89 0.36 -0.02; Ti(s) -2.47 -0.48 -0.08; Ti(s) 0.15 -2.22 -0.04; Ti(s) -0.68 2.08 -0.05; N(s) -0.27 -0.07 0.08; Ti(s) -4.80 1.17 0.10"}}, "run_times": ["a search for a fragment's poses with the learned potential PET-MAD (103 atoms): 411 s on 16 vCPUs (AMD EPYC).", "a search for a step's saddles with the learned potential PET-MAD (103 atoms): 972 s on 16 vCPUs (AMD EPYC).", "rev-vdW-DF2 search for a saddle and its ends in our DFT code, with the learned potential PET-MAD choosing the steps (103 atoms): 1,703 s on 16 vCPUs (AMD EPYC).", "rev-vdW-DF2 relaxation of a slab in our DFT code (96 atoms): 72 s on 16 vCPUs (Intel Xeon).", "rev-vdW-DF2 single point on a slab in our DFT code, with a search for lower electronic states, 3 runs (96 to 103 atoms): 53 to 1,359 s each on 16 vCPUs (AMD EPYC, Intel Xeon).", "r²SCAN+rVV10 single point on a slab in our DFT code, with a search for lower electronic states, 2 runs (96 to 103 atoms): 141 to 556 s each on 16 vCPUs (AMD EPYC, Intel Xeon).", "optB88-vdW single point on a slab in our DFT code, with a search for lower electronic states, 2 runs (96 to 103 atoms): 53 to 168 s each on 16 vCPUs (AMD EPYC, Intel Xeon).", "RPBE single point on a slab in our DFT code, with a search for lower electronic states, 2 runs (96 to 103 atoms): 67 to 125 s each on 16 vCPUs (Intel Xeon).", "searches for saddles and their ends with a learned potential, and not DFT (103 atoms): 7 s on one shared H100.", "rev-vdW-DF2 force constants of an adsorbate by finite differences in our DFT code, 2 runs (103 atoms): 309 to 1,138 s each on 16 vCPUs (AMD EPYC, Intel Xeon)."]}